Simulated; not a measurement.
{"formula": "YNi2Zn10", "space_group": "Fmmm", "property": "plasma frequency and Fermi velocity", "method": {"name": "r²SCAN", "program": "The DFT code and BoltzTraP2 26.3.1", "known_error": "In our tests on 28 metals, its plasma frequencies missed the measured ones by 13% in the median and were mostly too high, most of all in the magnets Fe and FeSn, at 1.7 and 2.6 times the measured."}, "notes": ["BoltzTraP2 interpolated the bands from 3541 irreducible k-points. The sums over the Fermi surface are at 300 K, without spin–orbit coupling. The plasma frequency is Drude's, unscreened. All electrons are taken to have one mean free path λ, which isn't calculated. Correlations that make electrons heavier are left out."], "structure": {"cell": {"a": 4.97, "b": 12.304, "c": 12.285}, "sites": [["Y", "4a", 0, 0, 0], ["Ni", "8e", 0.25, 0.25, 0], ["Zn", "8d", 0.25, 0, 0.25], ["Zn", "16m", 0, 0.1133, 0.3941], ["Zn", "16m", 0, 0.181, 0.1671]], "relaxed_in": "r²SCAN", "starting_structure": "a calculated one from the Alexandria database"}, "values": {"plasma_frequency_eV": 4.41, "rms_fermi_velocity_1e5_m_per_s": 5.29, "resistivity_times_mean_free_path_1e-16_ohm_m2": 14.6, "lowest_plasma_frequency_eV": 4.23, "highest_plasma_frequency_eV": 4.5, "resistivity_times_mean_free_path_along_best_axis_1e-16_ohm_m2": 14.3, "resistivity_times_mean_free_path_along_worst_axis_1e-16_ohm_m2": 15.1}, "ground_state": {"method": "r²SCAN", "program": "dft", "energy_above_hull_meV_per_atom": 43, "magnetic_order": "none"}, "notes_on_the_results": {"notes": ["The plasma frequency is 4.50 eV along a, 4.48 along b and 4.23 along c, with a root mean square of 4.41. On their own k-mesh, these sums have 0.38 states per eV and atom at the Fermi level.", "The resistivity times λ is 14.3 × 10⁻¹⁶ Ω m² along b, 14.6 along c and 15.1 along a, with a harmonic mean of 14.6."]}, "run_times": {"this_property": ["r²SCAN single point with band energies, 10 runs (13 atoms, 256 k-points): from 15 s (bands at 82 k-points) to 53 s (bands at 1,771 k-points) on 16 vCPUs, summing to 4.8 min.", "BoltzTraP2, band interpolation and Boltzmann transport, 4 runs (13 atoms, 7 bands): from 4 s (82 irreducible k-points) to 14 s (1,323 irreducible k-points) on 4 vCPUs (AMD EPYC), summing to 30 s.", "BoltzTraP2, band interpolation and Boltzmann transport (13 atoms, 7 bands, 3,541 irreducible k-points): 42 s on 32 vCPUs (AMD EPYC).", "Together these used 1.7 vCPU-hours."]}}